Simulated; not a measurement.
{"formula": "Ba3SrAu", "space_group": "Cm", "property": "plasma frequency and Fermi velocity", "method": {"name": "r²SCAN", "program": "The DFT code and BoltzTraP2 26.3.1", "known_error": "In our tests on 28 metals, its plasma frequencies missed the measured ones by 13% in the median and were mostly too high, most of all in the magnets Fe and FeSn, at 1.7 and 2.6 times the measured."}, "notes": ["BoltzTraP2 interpolated the bands from 853 irreducible k-points. The sums over the Fermi surface are at 300 K, without spin–orbit coupling. The plasma frequency is Drude's, unscreened. All electrons are taken to have one mean free path λ, which isn't calculated. Correlations that make electrons heavier are left out.", "These are the figures of the magnetic order that is given, and can change much with that order.", "The remaining notes are on the crystal's structure and ground state.", "r²SCAN can give a metal moments that are too large, or that the real one lacks, and can choose the wrong order."], "caution": "The crystal's structure or ground state is in some doubt; see the notes after the results.", "values": {"plasma_frequency_eV": 1.21, "rms_fermi_velocity_1e5_m_per_s": 2.02, "resistivity_times_mean_free_path_1e-16_ohm_m2": 75.0, "lowest_plasma_frequency_eV": 0.91, "highest_plasma_frequency_eV": 1.37, "resistivity_times_mean_free_path_along_best_axis_1e-16_ohm_m2": 62.8, "resistivity_times_mean_free_path_along_worst_axis_1e-16_ohm_m2": 121, "spin_polarisation_of_current_percent": 6}, "structure": {"cell": {"a": 15.072, "b": 4.393, "c": 16.255, "beta": 108.48}, "sites": [["Ba", "2a", 0, 0, 0], ["Ba", "2a", 0.0112, 0, 0.5967], ["Ba", "2a", 0.2207, 0, 0.4906], ["Ba", "2a", 0.3492, 0, 0.7487], ["Ba", "2a", 0.6434, 0, 0.2335], ["Ba", "2a", 0.6575, 0, 0.8412], ["Sr", "2a", 0.3118, 0, 0.0911], ["Sr", "2a", 0.4355, 0, 0.3412], ["Au", "2a", 0.6879, 0, 0.6416], ["Au", "2a", 0.9629, 0, 0.1974]], "relaxed_in": "r²SCAN", "starting_structure": "a calculated one from the Alexandria database"}, "ground_state": {"method": "r²SCAN", "program": "dft", "energy_above_hull_meV_per_atom": 17, "magnetic_order": "ferromagnetic", "kind_of_order_is_decided_in_this_method": false}, "notes_on_the_results": {"notes": ["The plasma frequency is 1.37 eV at 18° from the normal to the bc plane, 1.29 along b and 0.91 at 18° from c, with a root mean square of 1.21.", "The resistivity times λ is 62.8 × 10⁻¹⁶ Ω m² at 18° from the normal to the bc plane, 63.2 along b and 121 at 18° from c, with a harmonic mean of 75.0.", "The mean plasma frequency is 0.88 eV for the majority spin and 0.83 eV for the minority spin, which add in squares. In these sums the two spins have 0.39 and 0.30 states per eV and atom, with root-mean-square velocities of 1.95 and 2.10 × 10⁵ m/s. With one relaxation time, the current's spin polarisation is 6%, in favour of the majority spin.", "The remaining notes are on the crystal's structure and ground state.", "The magnetic order is undecided, since a rougher run with opposed spins, which are slight within the atomic spheres, ended near or below parallel spins and wasn't followed up."]}, "run_times": {"this_property": ["r²SCAN single point with band energies, 8 runs (10 atoms, 225 k-points, spin-polarised): from 2.2 min (bands at 121 k-points) to 3.4 min (bands at 426 k-points) on 16 vCPUs (AMD EPYC), summing to 24 min.", "BoltzTraP2, band interpolation and Boltzmann transport, 4 runs (10 atoms, 17 bands): from 2 s (43 irreducible k-points) to 6 s (853 irreducible k-points) on 4 vCPUs (AMD EPYC), summing to 13 s.", "Together these used 6.5 vCPU-hours."]}}